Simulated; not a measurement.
{"formula": "MgTe", "space_group": "P6_3/mmc", "property": "refractive index and optical absorption", "method": {"name": "r²SCAN+rVV10 by independent particles, moved to HSE06's gap, without excitons, local fields, phonons or spin–orbit coupling", "program": "dft", "known_error": "In our tests on 54 crystals with direct gaps over 1.2 eV, it missed the refractive index measured below the gap by 3% on average, while Abbe numbers were about a quarter too high, and absorption near the edge was often only half the measured."}, "notes": ["The onsets share the error of HSE06's gap. In our tests on 150 semiconductors to which it gave 1 to 4 eV, HSE06 missed the measured gap by 0.3 eV on average, and was up to about 1 eV too narrow in ionic ones.", "The remaining notes are on the crystal's structure and ground state.", "The gap in r²SCAN+rVV10 is typically 20 to 30% too narrow, by our tests.", "With spin–orbit coupling a gap in r²SCAN+rVV10 is usually too narrow, so it needn't be nearer the real one than the gap without."], "caution": "Some of these results are doubtful; see the notes after them.", "structure": {"cell": {"a": 4.192, "c": 6.837}, "sites": [["Mg", "2a", 0, 0, 0], ["Te", "2c", "1/3", "2/3", 0.25]], "relaxed_in": "r²SCAN+rVV10", "starting_structure": "a calculated one from the Open Quantum Materials Database"}, "values": {"refractive_index_at_long_wavelengths": 2.81, "electronic_permittivity": 7.92, "refractive_index_at_589_nm": 3.1, "refractive_index_at_589_nm_by_polarisation": {"across c": 3.09, "along c": 3.12}, "birefringence_at_long_wavelengths": 0.023, "birefringence_at_589_nm": 0.035, "abbe_number": null, "onset_of_direct_absorption_at_1_per_μm_eV": 2.96, "onset_above_band_gap_eV": 1.46, "onset_of_direct_absorption_at_10_per_μm_eV": 3.19, "direct_absorption_at_589_nm_per_μm": 0, "efficiency_of_an_ideal_solar_cell_0.5_μm_thick_by_direct_absorption_percent": 2.3}, "ground_state": {"method": "r²SCAN+rVV10", "program": "dft", "energy_above_hull_meV_per_atom": 23, "magnetic_order": "none"}, "notes_on_the_results": {"notes": ["Every transition is moved up by 0.03 eV, which makes the least direct gap 2.81 eV, as in HSE06. The band gap in HSE06 is 1.50 eV, and without phonons nothing is absorbed between the two.", "The transition across r²SCAN+rVV10's least direct gap, at Γ, is allowed: its Kane energy 2|p|²/m is 3.9 eV, as a mean over polarisations (0.00 across c and 12 along c). Another strong transition lies only 0.13 eV higher, and isn't counted.", "The polarisations' onsets lie close together: their spread, from where one reaches 1 per μm to where all do, is 0.04 eV.", "Up to 10 eV, the mean ε₂, smoothed, has a peak of 18 at 4.7 eV.", "The mean index rises by 0.2741 from 656 to 486 nm, for an Abbe number of 7.7, which doesn't count, since the crystal absorbs at or near those wavelengths.", "Sunlight (AM1.5G) offers 28.8 mA/cm² above the band gap of 1.50 eV, of which a film 500 nm thick on a mirror, with no reflection at its front, absorbs 2.2. With only the radiative loss of a perfect absorber with that gap, a film's efficiency would be 2.3%. That counts only direct absorption. With so indirect a gap a real film also absorbs with a phonon's help, as silicon does, and could be far more efficient.", "Spin–orbit coupling, which is left out, narrows the least direct gap by 0.26 eV, and may move the onsets by as much.", "The remaining notes are on the crystal's structure and ground state.", "The crystal lies 23 meV per atom above another structure of this formula, a measured one (COD 1538744) in space group P6_3mc."]}, "run_times": {"this_property": ["HSE06 single point with band energies (4 atoms, 196 k-points, bands at 2 k-points): 17 s on 16 vCPUs (Intel Xeon).", "r²SCAN+rVV10 single point with independent-particle optics, 2 runs (4 atoms, 196 k-points): 13 s (1 k-point for the optics, 9 empty bands) and 46 s (20 empty bands) on 4 vCPUs (Intel Xeon).", "Together these used 8.5 vCPU-minutes."]}}